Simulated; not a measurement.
{"formula": "HgRuF6", "space_group": "P-1", "property": "band gap", "method": {"name": "HSE06, without phonons or spin–orbit coupling", "program": "dft", "known_error": "In our one test on a magnet of a 4d or 5d metal HSE06's gap was about 2 eV wider than the measured one, and in 44 magnetic insulators of 3d metals it missed by 0.7 eV on average."}, "notes": ["The least direct gap is taken within one spin.", "HSE06 with spin–orbit coupling isn't set up here for magnets.", "Spin–orbit coupling, which is left out, may change this gap.", "Coordinates of k are in the reciprocal axes of the conventional cell.", "The remaining notes are on the crystal's structure and ground state.", "The magnetic orders were compared without spin–orbit coupling, which is strong on Ru, and can change which is lowest.", "r²SCAN can choose the wrong magnetic order, or give one to a crystal that really has none."], "caution": "The crystal's structure or ground state is in some doubt; see the notes after the results.", "values": {"band_gap_eV": 2.04, "gap_type": "indirect", "valence_top_at": "Γ", "conduction_bottom_at": "zone-boundary point k = (0, 0.5, −0.5)", "least_direct_gap_eV": 2.1, "least_direct_gap_at": "zone-boundary point k = (0, 0.5, −0.5)", "band_gap_with_spin_orbit_eV": null}, "structure": {"cell": {"a": 4.955, "b": 5.223, "c": 5.744, "alpha": 93.22, "beta": 113.94, "gamma": 117.66}, "sites": [["Hg", "1a", 0, 0, 0], ["Ru", "1g", 0, 0.5, 0.5], ["F", "2i", 0.1622, 0.2926, 0.7193], ["F", "2i", 0.1809, 0.438, 0.2732], ["F", "2i", 0.4351, 0.8791, 0.7369]], "relaxed_in": "r²SCAN", "starting_structure": "a calculated one, made by putting other elements into a structure from the Materials Project or the Crystallography Open Database and relaxing it with the learned potential PET-OMat"}, "ground_state": {"method": "r²SCAN", "program": "dft", "energy_above_hull_meV_per_atom": 0, "band_gap_eV": 0.35, "band_gap_with_spin_orbit_eV": 0.34, "magnetic_order": "ferromagnetic", "kind_of_order_is_decided_in_this_method": false}, "notes_on_the_results": {"notes": ["Both edges belong to the minority spin.", "The remaining notes are on the crystal's structure and ground state.", "The crystal's relaxation began in space group R-3 with 8 atoms in the primitive cell, and didn't keep that symmetry.", "The magnetic order is undecided, since the lowest states are too close to rank with confidence."]}, "run_times": {"this_property": ["HSE06 single point with band energies (8 atoms, 72 k-points, bands at 5 k-points, spin-polarised): 30 s on 16 vCPUs (AMD EPYC)."]}}